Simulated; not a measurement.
{"material": "amorphous Sc₀.₉Ta₀.₁O₁.₆ on GaN", "family": "amorphous insulators on GaN and silicon carbide", "design": {"channel": "GaN", "host": "Sc", "guest": "Ta", "share": 0.1, "nitrogen": 0}, "what": "one cell of amorphous Sc₀.₉Ta₀.₁O₁.₆", "formula": "Sc36Ta4O64", "method": "Quenched from the melt with the learned potential PET-MAD, which also gave the vibrations, and relaxed with its cell in r²SCAN (our DFT code). The gap with vibrations is from one snapshot, so its difference from the gap at rest is noisy. A gap is at Γ. It passes over one filled level for every 20 anions, and up to as many empty ones that are spread over fewer than ten atoms. The number of empty levels that are passed over is 0 in r²SCAN, 0 in HSE06, and in dielectric-dependent PBE0 0 at rest and 1 in the snapshot. So those four gaps may not all end on the same level. With no empty level passed over in each, and the same filled ones, the gaps would be 4.19, 5.33, 5.87 and 5.44 eV. Our DFT code is version 0.2.0, and VASP is version 6.6.1, in our patched build r10. PET-MAD gives forces in two ways, as the gradient of its energy and by a quicker direct prediction, which needn't agree with it. This cell was quenched with the gradient, and the glasses in the method's own check against measurements with the direct forces. The optical permittivity is from r²SCAN in VASP.", "check_against_measurements": {"summary": "Barriers for holes were compared with 18 photoemission values from three groups, mostly of simple oxides on GaN. A change of insulator within one group's values was 0.63 eV off, against 1.03 eV for predicting no change, but among the metal oxides alone it was hardly better than predicting no change. Barriers for electrons failed the same check (1.6 eV off, no better than no change), and oxynitrides, the interface's own dipole and the other properties are unchecked.", "properties": {"barrier for holes": {"bar": "missed, with an error in a change of 0.63 eV, where 0.5 was allowed and predicting no change gives 1.03", "least_change_taken_as_resolved": "0.65 eV"}}, "failed": {"barrier for electrons": "an error in a change of 1.63 eV, against a bar of 0.50 and 1.60 for predicting no change"}}, "known_limit": "Against 12 measured cases on GaN and SiC, ten of this method's conduction edges were within about 0.8 eV, as often high as low. MgO's was about 3 eV too low, and that of an oxide of Al and Ti 1.5 eV too high. So a change in the barrier for electrons between insulators was no better than predicting none.", "caveats": ["By our own rule, a cell is partly crystallised if its cations' strongest Bragg peak is over half a perfect crystal's. Glassy ones have 0.15 to 0.4 of it, and some lie between.", "The hybrid's gaps of these glasses can miss those of real films by about 2 eV either way. Silica's is 9.9 eV against a measured 8.9 (Afanas'ev and Stesmans, 2000), and MgO's barriers on GaN are 2.3 eV for holes and 0.1 for electrons, against a measured 1.2 and 2.8 (Supardan and colleagues, 2019)."], "quench_ps": 13.8, "partly_crystallised": false, "density_g_cm3": 4.443, "optical_permittivity_zz": 4.403, "gap_ev": {"r2scan": 4.19, "hse06": 5.326, "dielectric_dependent_pbe0": 5.874, "dielectric_dependent_pbe0_with_vibrations": 5.555}, "cations": {"Sc": {"anions_around": 6.194, "median_bond_angstrom": 2.125}, "Ta": {"anions_around": 6.0, "median_bond_angstrom": 2.009}}, "largest_force_left_ev_angstrom": 0.032, "structure_from_learned_potential": {"lattice_angstrom": [[11.026, 0.0, 0.0], [0.0, 11.026, 0.0], [0.0, 0.0, 11.026]], "sites_fractional": [["Sc", 0.9761, 0.1034, 0.3794], ["O", 0.5031, 0.847, 0.0038], ["O", 0.2954, 0.0617, 0.779], ["Sc", 0.9805, 0.8793, 0.5927], ["Ta", 0.7107, 0.8924, 0.7277], ["O", 0.7108, 0.5869, 0.0004], ["O", 0.7096, 0.9634, 0.8923], ["Sc", 0.52, 0.2616, 0.3935], ["O", 0.7458, 0.7051, 0.3854], ["O", 0.0675, 0.0049, 0.5016], ["O", 0.9712, 0.6747, 0.1773], ["Ta", 0.8984, 0.174, 0.7388], ["O", 0.5157, 0.1642, 0.5659], ["O", 0.7305, 0.565, 0.66], ["Sc", 0.7204, 0.0265, 0.2436], ["Sc", 0.5139, 0.9879, 0.5258], ["Sc", 0.3545, 0.7726, 0.4466], ["O", 0.8955, 0.469, 0.4917], ["Sc", 0.3965, 0.2529, 0.1286], ["Sc", 0.5311, 0.2391, 0.7319], ["O", 0.0208, 0.2942, 0.3762], ["Sc", 0.0277, 0.6992, 0.9783], ["Sc", 0.3613, 0.4352, 0.8748], ["O", 0.6637, 0.7493, 0.8151], ["O", 0.0589, 0.2003, 0.0634], ["O", 0.727, 0.1987, 0.69], ["O", 0.8499, 0.965, 0.3609], ["Sc", 0.3949, 0.705, 0.0072], ["O", 0.2449, 0.5632, 0.8088], ["O", 0.8795, 0.8031, 0.971], ["O", 0.2019, 0.7017, 0.0493], ["O", 0.2165, 0.46, 0.4023], ["Sc", 0.2933, 0.3925, 0.5792], ["Sc", 0.9012, 0.9787, 0.9436], ["O", 0.6939, 0.3204, 0.4624], ["Sc", 0.857, 0.5412, 0.1111], ["O", 0.9885, 0.7297, 0.4678], ["O", 0.9408, 0.3898, 0.1683], ["Sc", 0.0248, 0.3303, 0.5513], ["Sc", 0.8711, 0.2301, 0.0998], ["O", 0.4271, 0.395, 0.4635], ["Sc", 0.6403, 0.5663, 0.8248], ["Sc", 0.8363, 0.3731, 0.3387], ["Sc", 0.1245, 0.5995, 0.4724], ["Sc", 0.8715, 0.7985, 0.2883], ["O", 0.7337, 0.4923, 0.2335], ["Sc", 0.6882, 0.7954, 0.9966], ["O", 0.3749, 0.3369, 0.729], ["O", 0.2873, 0.1185, 0.0466], ["Sc", 0.1512, 0.771, 0.2049], ["Sc", 0.8259, 0.6446, 0.5311], ["Sc", 0.4316, 0.0063, 0.2401], ["Sc", 0.3867, 0.5047, 0.3165], ["O", 0.1212, 0.4725, 0.6205], ["O", 0.1344, 0.8747, 0.6879], ["O", 0.1807, 0.3507, 0.9039], ["O", 0.0332, 0.9109, 0.1852], ["O", 0.073, 0.1594, 0.7301], ["O", 0.8062, 0.0545, 0.0851], ["O", 0.3715, 0.1686, 0.3037], ["O", 0.5016, 0.3694, 0.2404], ["O", 0.1294, 0.1166, 0.2762], ["O", 0.6206, 0.393, 0.7657], ["O", 0.7101, 0.3014, 0.0505], ["O", 0.6967, 0.9704, 0.5689], ["O", 0.9034, 0.1785, 0.5447], ["O", 0.4721, 0.5824, 0.899], ["Sc", 0.6533, 0.1359, 0.9869], ["O", 0.4628, 0.3565, 0.0021], ["O", 0.2277, 0.6947, 0.3455], ["Ta", 0.1464, 0.0359, 0.1259], ["Ta", 0.2127, 0.7278, 0.7436], ["O", 0.5322, 0.9172, 0.706], ["O", 0.5508, 0.0913, 0.1322], ["O", 0.7123, 0.8313, 0.1859], ["O", 0.4812, 0.6136, 0.1633], ["O", 0.4698, 0.6378, 0.409], ["O", 0.3365, 0.9415, 0.5262], ["O", 0.4901, 0.8677, 0.3487], ["O", 0.088, 0.9968, 0.9596], ["O", 0.8267, 0.7891, 0.6453], ["O", 0.5214, 0.125, 0.8687], ["Sc", 0.1809, 0.1527, 0.8836], ["Sc", 0.7516, 0.3929, 0.6317], ["O", 0.2059, 0.2394, 0.5313], ["O", 0.2719, 0.9199, 0.1838], ["O", 0.8693, 0.1754, 0.9045], ["O", 0.6003, 0.0829, 0.3718], ["Sc", 0.7257, 0.1394, 0.5084], ["O", 0.923, 0.3553, 0.7203], ["Sc", 0.1042, 0.3763, 0.0747], ["Sc", 0.4344, 0.961, 0.8533], ["Sc", 0.2097, 0.0478, 0.6116], ["Sc", 0.5952, 0.453, 0.1025], ["O", 0.2514, 0.3627, 0.18], ["O", 0.2592, 0.6796, 0.5838], ["O", 0.0011, 0.5169, 0.9739], ["O", 0.8225, 0.1908, 0.2822], ["Sc", 0.2042, 0.2737, 0.3436], ["O", 0.3244, 0.8016, 0.8454], ["O", 0.0521, 0.677, 0.7964], ["Sc", 0.5888, 0.7138, 0.2916], ["Sc", 0.0758, 0.4791, 0.8037], ["O", 0.8836, 0.9914, 0.7399]]}, "structure_after_r2scan": {"lattice_angstrom": [[10.683, 0.56, 0.025], [0.56, 10.377, 0.082], [0.025, 0.082, 11.383]], "sites_fractional": [["Sc", 0.0077, 0.0807, 0.3369], ["O", 0.4908, 0.8721, 0.0367], ["O", 0.3189, 0.0561, 0.7544], ["Sc", 0.9906, 0.9157, 0.5709], ["Ta", 0.7303, 0.8919, 0.7421], ["O", 0.7092, 0.6098, 0.0057], ["O", 0.7001, 0.974, 0.9022], ["Sc", 0.5045, 0.2378, 0.4024], ["O", 0.7055, 0.7256, 0.4369], ["O", 0.1298, 0.9701, 0.4527], ["O", 0.9615, 0.6858, 0.2249], ["Ta", 0.8771, 0.1867, 0.7355], ["O", 0.4325, 0.0899, 0.5324], ["O", 0.6686, 0.5708, 0.6507], ["Sc", 0.7247, 0.044, 0.2337], ["Sc", 0.5487, 0.9305, 0.5113], ["Sc", 0.3286, 0.7602, 0.4362], ["O", 0.9202, 0.4985, 0.4648], ["Sc", 0.3982, 0.2523, 0.1431], ["Sc", 0.4816, 0.1713, 0.6925], ["O", 0.0144, 0.2779, 0.3902], ["Sc", 0.0535, 0.7353, 0.9479], ["Sc", 0.4138, 0.4149, 0.8665], ["O", 0.6167, 0.7789, 0.8374], ["O", 0.0593, 0.2058, 0.0099], ["O", 0.6995, 0.1776, 0.6642], ["O", 0.8604, 0.9741, 0.374], ["Sc", 0.3766, 0.7239, 0.0245], ["O", 0.3097, 0.5545, 0.7485], ["O", 0.8777, 0.798, 0.996], ["O", 0.1958, 0.6853, 0.0596], ["O", 0.2456, 0.4399, 0.4191], ["Sc", 0.3043, 0.4245, 0.5952], ["Sc", 0.891, 0.9881, 0.946], ["O", 0.7099, 0.3116, 0.451], ["Sc", 0.8665, 0.5812, 0.1089], ["O", 0.9627, 0.7458, 0.4897], ["O", 0.9467, 0.4063, 0.1643], ["Sc", 0.023, 0.3153, 0.5629], ["Sc", 0.8779, 0.2448, 0.0917], ["O", 0.4812, 0.3345, 0.5592], ["Sc", 0.635, 0.5832, 0.8319], ["Sc", 0.8399, 0.3852, 0.3357], ["Sc", 0.0931, 0.5888, 0.4612], ["Sc", 0.8452, 0.7888, 0.3378], ["O", 0.7233, 0.5381, 0.2394], ["Sc", 0.6816, 0.8119, 0.016], ["O", 0.3277, 0.3026, 0.7374], ["O", 0.3012, 0.1153, 0.0298], ["Sc", 0.1224, 0.7766, 0.2022], ["Sc", 0.8125, 0.6362, 0.5669], ["Sc", 0.4402, 0.9693, 0.2009], ["Sc", 0.351, 0.5184, 0.2844], ["O", 0.1055, 0.4674, 0.6288], ["O", 0.1442, 0.8991, 0.6732], ["O", 0.2221, 0.3798, 0.9219], ["O", 0.0299, 0.9559, 0.1949], ["O", 0.0546, 0.2124, 0.7509], ["O", 0.8013, 0.0721, 0.0789], ["O", 0.3698, 0.1525, 0.299], ["O", 0.4904, 0.3683, 0.2599], ["O", 0.1321, 0.1573, 0.2234], ["O", 0.5817, 0.3975, 0.7881], ["O", 0.7192, 0.3385, 0.0538], ["O", 0.746, 0.9344, 0.5741], ["O", 0.9369, 0.1205, 0.5657], ["O", 0.4795, 0.5758, 0.9417], ["Sc", 0.636, 0.1814, 0.9801], ["O", 0.487, 0.3383, 0.0197], ["O", 0.2072, 0.6765, 0.3298], ["Ta", 0.1523, 0.045, 0.0909], ["Ta", 0.2618, 0.7509, 0.7075], ["O", 0.557, 0.9616, 0.6979], ["O", 0.5582, 0.1044, 0.1391], ["O", 0.6993, 0.8411, 0.2081], ["O", 0.4605, 0.63, 0.1724], ["O", 0.452, 0.6085, 0.4069], ["O", 0.3745, 0.8407, 0.5913], ["O", 0.4667, 0.8607, 0.3524], ["O", 0.0836, 0.9419, 0.967], ["O", 0.8313, 0.7365, 0.7175], ["O", 0.5025, 0.1423, 0.8675], ["Sc", 0.2195, 0.1933, 0.8484], ["Sc", 0.6559, 0.3843, 0.6201], ["O", 0.204, 0.2271, 0.5327], ["O", 0.2721, 0.9013, 0.1595], ["O", 0.8304, 0.1924, 0.8929], ["O", 0.6196, 0.0715, 0.3894], ["Sc", 0.7629, 0.1179, 0.4934], ["O", 0.8542, 0.357, 0.6701], ["Sc", 0.111, 0.3914, 0.0661], ["Sc", 0.4633, 0.95, 0.8572], ["Sc", 0.2545, 0.0389, 0.5835], ["Sc", 0.5876, 0.4791, 0.0977], ["O", 0.2458, 0.3871, 0.1885], ["O", 0.2305, 0.6593, 0.5584], ["O", 0.0128, 0.5421, 0.9669], ["O", 0.8363, 0.1976, 0.2655], ["Sc", 0.2032, 0.2683, 0.3506], ["O", 0.3411, 0.7999, 0.8483], ["O", 0.1073, 0.6949, 0.7874], ["Sc", 0.5865, 0.6811, 0.3087], ["Sc", 0.1266, 0.5024, 0.8004], ["O", 0.889, 0.984, 0.7578]]}, "run_times": ["r²SCAN and HSE06 on the channel's crystal in our DFT code (4 atoms): 11 s on 16 vCPUs (Intel Xeon).", "melt and quench of the insulator on the channel with PET-MAD, 10 runs (286 atoms): 874 to 1,644 s each on 16 vCPUs (AMD EPYC, Intel Xeon).", "r²SCAN relaxation of the stack in our DFT code, 10 runs (376 atoms): 306 to 692 s each on 16 vCPUs (AMD EPYC, Intel Xeon).", "melt, quench and vibrations of the glass with PET-MAD, on its energy's gradient, 6 runs (104 atoms): 2,960 to 3,583 s each on 4 vCPUs (AMD EPYC).", "r²SCAN relaxation of the glass in our DFT code, 6 runs (104 atoms): 109 to 654 s each on 16 vCPUs (AMD EPYC, Intel Xeon).", "levels of the glass in our DFT code, once with HSE06 and twice with dielectric-dependent PBE0, 6 runs (104 atoms): 210 to 414 s each on 16 vCPUs (AMD EPYC)."]}